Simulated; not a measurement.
{"step": "SiH2* → SiH* + H*", "face": "Ru(0001)", "about": "Part of a network of reactions for the thermal atomic layer deposition of Ru on itself. The slab was cut from the crystal at rev-vdW-DF2's lattice (a = 2.711, c = 4.276 Å), and is 6.4 Å thick, with its lowest 50% of atoms held. In rev-vdW-DF2's tests of this slab with Cl, CO and an adatom, a finer k-mesh than the energies' moved an energy of adsorption by up to 0.01 eV (0.5%), a wider cell (where the site was the same) by 0.01 eV (0.6%), and more held layers by 0.07 eV (3.3%), where the percentages are of those energies' mean size.", "method": "Plane-wave PAW DFT in our DFT code. rev-vdW-DF2 made the structures and vibrations, from starts that learned potentials proposed, and r²SCAN+rVV10, optB88-vdW and RPBE are single points on those structures. optB88-vdW is close kin to rev-vdW-DF2, so their agreement shows little, and RPBE has no dispersion, so it binds large fragments too weakly. A star marks what is adsorbed. Each fragment is alone in its cell on a clean face, where a film that grows is crowded and rough. Energies are electronic, with no zero-point energy unless they say so. The slab is Ru64, with its lowest 32 atoms held, in a cell of 1.02 nm² by 22.5 Å, with a dipole correction. Its k-mesh is 2×2 shifted for structures and 3×3 shifted for energies, which are extrapolated from a Gaussian smearing of 0.2 eV. Each energy had a search for lower electronic states. rev-vdW-DF2's also tested for a magnet, and the other methods have spin only where it found one. Wavenumbers are with the slab held still, so by the reduced mass the stretch of a bond to one of its atoms is too low, by up to about half where that atom is much the lighter. Reactants and products are each at their lowest found, and apart, from runs that aren't among those timed here. Atoms count as bonded within 1.22 times the sum of their covalent radii plus 0.1 Å, and hollows of different stacking aren't told apart.", "search": "The learned potential PET-MAD began 18 scans and 40 guesses with the bonds half made, and refined the lowest, which it also tried at 24 other places. Another learned potential climbed from 32 copies of the lowest tops. DFT tried 2 of the lowest paths, and a lower one may exist. Moves between sites and conformers are taken to be faster than the step. One calculator jumped between all these structures, which is the likely cause of any warning on its trajectory's energy.", "known_errors": ["Against 15 barriers of small molecules on Ru, Rh, Ir and NiAl, derived from measurements (three are those of functionals that match molecular beams, one of them RPBE), the mean absolute error was 0.41 eV (46% of the mean size) in rev-vdW-DF2, 0.50 (55%) in r²SCAN+rVV10, 0.35 (39%) in optB88-vdW and 0.16 (18%) in RPBE. On average rev-vdW-DF2 put the 7 from the gas 0.56 eV (77%) too low, the 5 splittings on the surface 0.29 eV (31%) too low and the 3 recombinations 0.28 eV (22%) too high. In rev-vdW-DF2, 29 differences between them of over 0.2 eV (0.87 on average) were 58% off, and 86% had the right sign. So rev-vdW-DF2 missed our pass mark (0.2 eV and 25%, with differences under 50% off and 85% right in sign). RPBE met it. Trends between faces are barely tested. No measured case had a halogen, a precursor or a large ligand, or was on Mo or a silicide.", "A random 162 steps were searched again on PET-MAD alone, about three times as hard and from another seed. In rev-vdW-DF2 its top was over 0.1 eV lower (about 14% of a typical barrier) in 24, and that much higher in 11. Only 10 of the lower ones were converged saddles that lead to the products, and those were at most 0.5 eV lower.", "As a test of the program alone, VASP made r²SCAN+rVV10 single points on the same structures for 1099 steps of smaller fragments without spin. Its barriers differed from our DFT code's by a mean 0.004 eV (0.6% of their mean size), and by at most 0.03."], "outcome": "The top is a saddle that was converged on DFT's forces, with a negative curvature along its mode. DFT relaxations from its two sides gave the structures before and after it. Those could stop at 0.05 eV/Å, so either may be a shelf and no true minimum.", "top_above_the_reactants_eV": {"rev-vdW-DF2": 0.01, "r²SCAN+rVV10": 0.02, "optB88-vdW": 0.02, "RPBE": 0.03, "range": "0.02 eV, of values near zero (0.01 eV without RPBE)"}, "reaction_energy_eV": {"rev-vdW-DF2": -0.13, "r²SCAN+rVV10": -0.11, "optB88-vdW": -0.11, "RPBE": -0.09, "range": "0.04 eV, 36% of their mean size (0.02 eV without RPBE)", "signs": "agree"}, "rates": {"about": "By transition-state theory, at kT/h over the highest in free energy of the top and the two sides, with no tunnelling, diffusion or count of equivalent paths. Where two fragments meet, a constant is per site, and is to be multiplied by both coverages. The adsorbate's atoms vibrate harmonically on a rigid slab, with imaginary modes and those under 50 cm⁻¹ raised to that, which understates the entropy of what is loosely bound.", "°C": [200, 300, 400], "forward": "In every method its free energy only falls, so it's at the theory's ceiling of kT/h, about 1e13 per s.", "backward": {"rev-vdW-DF2_zero_point_change_to_the_top_eV": -0.02, "rev-vdW-DF2_prefactor_over_the_top_at_300_°C_per_s": "1.4e+13", "log10_rate_constant_per_s": {"rev-vdW-DF2": [11.5, 11.9, 12.1], "r²SCAN+rVV10": [11.7, 12.0, 12.2], "optB88-vdW": [11.7, 12.0, 12.3], "RPBE": [11.9, 12.2, 12.4], "range": [0.4, 0.3, 0.3], "range_without_RPBE": [0.2, 0.1, 0.2]}}}, "in_rev-vdW-DF2": {"apart": {"SiH2*": "Si to 3 Ru; H to 1 Ru", "H*": "H to 3 Ru", "SiH*": "Si to 3 Ru"}, "along_the_path": {"before": {"eV_against_the_top_on_the_structures_mesh": -0.02, "parting_Si1–H2_Å": 1.89, "bonded": "Si to 3 Ru; H to 1 Ru"}, "top": {"eV_against_the_top_on_the_structures_mesh": 0.0, "parting_Si1–H2_Å": 2.31, "bonded": "Si to 3 Ru; H to 1 Ru"}, "after": {"eV_against_the_top_on_the_structures_mesh": -0.14, "parting_Si1–H2_Å": 3.22, "bonded": "Si to 3 Ru; H to 3 Ru"}}, "at_the_top": {"bonds_to_the_slab_Å": {"Si1–Ru(s)": [2.35, 2.38, 2.38], "H2–Ru(s)": [1.65]}, "own_bonds_Å": {"Si1–H3": 1.5}, "bader_charge_e": 0.37, "bader_charges_e": {"Si1": 1.15, "H2": -0.17, "H3": -0.61}, "work_function_eV": {"clean": 5.3, "with_it": 5.14}, "d_band_centre_of_the_bonded_atoms_when_clean_eV": -1.46, "largest_move_of_a_slab_atom_Å": 0.14, "wavenumbers_cm-1": "297i 190 212 251 372 467 549 1817 2106", "structure_Å": "Si1 0.00 0.00 1.75; H2 -0.04 2.31 1.60; H3 0.00 0.07 3.25; Ru(s) -1.43 -0.83 0.05; Ru(s) 1.43 -0.83 0.04; Ru(s) 0.00 1.66 0.09"}}, "run_times": ["a search for a fragment's poses with the learned potential PET-MAD (67 atoms): 87 s on 16 vCPUs (AMD EPYC).", "a search for a step's saddles with the learned potential PET-MAD (67 atoms): 384 s on 16 vCPUs (AMD EPYC).", "rev-vdW-DF2 search for a saddle and its ends in our DFT code, with the learned potential PET-MAD choosing the steps (67 atoms): 317 s on 16 vCPUs (AMD EPYC).", "rev-vdW-DF2 relaxation of a slab in our DFT code (64 atoms): 29 s on 16 vCPUs (AMD EPYC).", "rev-vdW-DF2 single point on a slab in our DFT code, with a search for lower electronic states, 3 runs (64 to 67 atoms): 16 to 310 s each on 16 vCPUs (AMD EPYC).", "r²SCAN+rVV10 single point on a slab in our DFT code, with a search for lower electronic states, 2 runs (64 to 67 atoms): 126 to 130 s each on 16 vCPUs (AMD EPYC).", "optB88-vdW single point on a slab in our DFT code, with a search for lower electronic states, 2 runs (64 to 67 atoms): 32 to 41 s each on 16 vCPUs (AMD EPYC).", "RPBE single point on a slab in our DFT code, with a search for lower electronic states, 2 runs (64 to 67 atoms): 24 to 29 s each on 16 vCPUs (AMD EPYC).", "searches for saddles and their ends with a learned potential, and not DFT (67 atoms): 18 s on one shared H100.", "rev-vdW-DF2 force constants of an adsorbate by finite differences in our DFT code (67 atoms): 175 s on 16 vCPUs (AMD EPYC)."]}